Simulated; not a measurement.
{"property": "core-level binding energies and their shifts (XPS)", "surface": "Ru(0001), with a full layer of H in fcc hollows", "species": "Co(CO)3(NO) (tricarbonyl(nitrosyl)cobalt), after a reaction on the surface. It has become C3HCoNO4 (with H from the slab, bonded to the surface's H and Ru). Within the slab 3 Ru–H bonds opened.", "structure_from": "r²SCAN+rVV10 in our DFT code relaxed it, after a search with a learned potential. That search was for the whole adsorbate and met this product on the way, so other products may lie lower, and the barrier to it wasn't calculated. In that functional it lies at -0.83 eV from the clean slab and the free adsorbate.", "series": ["Core levels of the products of the adsorption of compounds of Co on Ru(0001), with a full layer of H in fcc hollows, changing the ligands", "Core levels of the products of the adsorption of Co(CO)3(NO) on Ru(0001), changing how the surface is ended"], "slab": "The slab was cut from the bulk crystal, with 4 atomic layers. The lowest 2 are held at the bulk's places. Here its cell has 64 Ru, 16 H, Co, 3 C, 4 O and N in all, on 1.01 nm², which makes 0.99 of the added species per nm².", "definition": "A binding energy is the energy that takes one electron out of that atom's core shell, with the other electrons relaxed and the nuclei held, as in the main line of an X-ray photoelectron spectrum (XPS). It counts from the Fermi level. For a shift from a gas, the clean face's work function is added. A shift is this line less the other, so that a positive one is a higher binding energy. Its initial-state part is the change in the depth of the shell's Kohn–Sham level without a hole, and its final-state part is the rest, which is negative where the hole is better screened. Satellites, multiplets and vibrations are left out.", "method": "Plane-wave PAW DFT in VASP 6.6.1, in r²SCAN, RPBE and PBEsol, all on that one structure, with a cutoff of 450 eV, real-space projectors, Gaussian smearing of 0.15 eV, a shifted 3×3 mesh, and the Coulomb kernel cut off across the vacuum. The PAW files are Ru, H, Co, C, O and N_GW. Each energy is the difference of two self-consistent total energies, with and without the hole (ΔSCF). The hole is spherical and has no spin, and the rest of the core is frozen. The runs have no spin. The electron goes to the Fermi level. Our own classical correction, for a charge and its mirror image with the calculated dipole, takes out the repulsion of the hole's periodic images. Charges are Bader's, from critic2, and count the hole's own. They're only a rough guide to a shift, since a hole makes its atom's basin swell, and the border between two atoms of one element moves easily. So a species' gain of Bader electrons overstates what the hole draws from the slab, most of all where its atom is bonded to the surface. A bond here is a distance within about 0.4 Å of the sum of two covalent radii.", "scale": "The calculation gives only differences, so each functional is made to match one measured line of each element, which no shift depends on: Co 2p3/2 at 778.06 eV from the Fermi level in CoTe₂ (as given by Shelke et al., 2025); O 1s at 539.9 eV in H2O gas (as given by Ozaki et al., 2016); N 1s at 405.52 eV in NH3 gas (as given by Jana and Herbert, 2023); C 1s at 290.84 eV in CH4 gas (as given by Wang and Chong, 2025); Ru 3d5/2 at 280 eV from the Fermi level in ruthenium (as given by the X-Ray Data Booklet).", "known_errors": "Our lab check was on faces of metals, clean and with atoms or small molecules. r²SCAN missed 19 measured shifts of the substrate's own top atoms by 0.07 eV on average, or 20% of their mean size (RPBE by 0.06 eV and PBEsol by 0.06 eV), and by 0.1 at most, and had the right sign in 15 of the 15 of 0.2 eV or more. It missed 34 binding energies by 0.20 eV on average, or 0.05% (RPBE by 0.26 eV and PBEsol by 0.27 eV), and by 0.7 at most. In a change of those from one species or surface to another it missed by 0.29 eV, or 23% of the changes' mean size. That met our own marks. It had no case like this one, with such a species on this sort of substrate, so these values' errors may be larger. A transition metal's own line in a compound is less sure: r²SCAN missed 6 measured shifts of Ti, Cr, Fe and Co between gases by 0.45 eV on average, or 18% (HSE06 by 0.30 eV). The scale of Co is set in a metallic crystal, and carries over to other materials less well. On such scales r²SCAN's binding energies of gases were off from measurements by -0.1 to +0.1 eV for Sn, -1.2 to -0.3 eV for Ti, -1.1 to -0.3 eV for Cr, +0.3 to +0.4 eV for Fe and +0.2 to +0.9 eV for Co (at most 0.3%), and no other element was tested. A distance between such a line and another element's has that error too, and shifts between like compounds should be surer. On the molecules by which we chose the PAW files, r²SCAN's shifts differed on average from those of all-electron PySCF, whose whole core relaxes, by 0.04 eV for Co (5%; 2 molecules; 0.17 eV in the final-state part alone), 0.03 eV for O (2%; 8 molecules; 0.05 eV in the final-state part alone), 0.04 eV for N (1%; 8 molecules; 0.02 eV in the final-state part alone), 0.05 eV for C (1%; 10 molecules; 0.03 eV in the final-state part alone) and 0.34 eV for Ru (5%; 3 molecules; 0.07 eV in the final-state part alone). In tests on Al, Cu or Ru, a line moved by 0.02 eV on average and 0.07 at most with the holes twice as far apart, at the same coverage (6 holes, in PBEsol); by 0.01 eV on average and 0.02 at most with a finer k-mesh (6 holes, in PBEsol); by 0.04 eV on average and 0.14 at most with a cutoff of 600 eV and exact projectors (6 holes, in r²SCAN). At the top of a tall species the holes' distance moved one by 0.11 eV. No thicker slab of a metal was tested. No shift of a surface species from a free molecule was checked against measurements, and such a one also has the error of the face's vacuum level. The lines are for this coverage, and include the field of the species in the other cells. In three PBEsol tests outside metals, a quarter of the coverage moved a line by 0.14 to 0.37 eV, or 14 to 27% of the species' change to the vacuum level. A line also depends on its structure: bonds 0.02 Å shorter moved one molecule's Hf 4f by 0.22 eV.", "substrate": {"about": "Its own lines are of a hole in a supercell of 96 atoms of the bulk crystal, at the slab's calculated lattice. The scales' crystals have lattices of their own, so even a pure metal's line can differ a little from the one that sets its scale.", "binding_energy_eV": {"Ru 3d5/2": {"r²SCAN": 279.99, "RPBE": 280.0, "PBEsol": 279.99}}, "clean_face's_work_function_eV": {"r²SCAN": 5.0, "RPBE": 4.84, "PBEsol": 5.03}, "work_function_with_the_species_in_r²SCAN_eV": 4.77}, "lines": [{"line": "Co 2p3/2", "atom": "Co1", "which_is": "Co in C3H2CoNO4, bonded to H, 3 C and N, and to Ru of the surface", "atoms_like_it_with_itself": 1, "bond_lengths_ang": {"H": [1.72], "C": [1.76, 1.78, 1.78], "N": [1.92], "surface Ru": [2.98]}, "height_over_the_clean_face's_outermost_heavy_atom_ang": 2.8, "binding_energy_eV": {"r²SCAN": 780.11, "RPBE": 780.07, "PBEsol": 780.07}, "shifts": [{"from": "free Co(CO)3(NO)'s Co bonded to N and 3 C", "eV": {"r²SCAN": -2.65, "RPBE": -2.67, "PBEsol": -2.59}, "initial-state_part_in_r²SCAN_eV": 0.05, "final-state_part_in_r²SCAN_eV": -2.7}], "in_r²SCAN": {"bader_charge_without_and_with_the_hole_e": [0.66, 0.5], "species'_gain_of_bader_electrons_with_the_hole": 0.89, "correction_for_the_hole's_images_already_included_eV": -0.01}}, {"line": "O 1s", "atom": "O2", "which_is": "O in C3H2CoNO4, bonded to N, and to 2 Ru of the surface", "atoms_like_it_with_itself": 1, "bond_lengths_ang": {"N": [1.41], "surface Ru": [2.15, 2.21]}, "height_over_the_clean_face's_outermost_heavy_atom_ang": 1.8, "binding_energy_eV": {"r²SCAN": 531.11, "RPBE": 531.18, "PBEsol": 531.4}, "shifts": [{"from": "free Co(CO)3(NO)'s O bonded to N", "eV": {"r²SCAN": -4.13, "RPBE": -4.1, "PBEsol": -3.97}, "initial-state_part_in_r²SCAN_eV": -1.32, "final-state_part_in_r²SCAN_eV": -2.81}], "in_r²SCAN": {"bader_charge_without_and_with_the_hole_e": [-0.63, -0.46], "species'_gain_of_bader_electrons_with_the_hole": 0.75, "correction_for_the_hole's_images_already_included_eV": 0.0}}, {"line": "N 1s", "atom": "N3", "which_is": "N in C3H2CoNO4, bonded to H, O and Co, and to Ru of the surface", "atoms_like_it_with_itself": 1, "bond_lengths_ang": {"H": [1.02], "O": [1.41], "Co": [1.92], "surface Ru": [2.08]}, "height_over_the_clean_face's_outermost_heavy_atom_ang": 2.0, "binding_energy_eV": {"r²SCAN": 399.26, "RPBE": 399.32, "PBEsol": 399.5}, "shifts": [{"from": "free Co(CO)3(NO)'s N bonded to O and Co", "eV": {"r²SCAN": -4.25, "RPBE": -4.07, "PBEsol": -4.05}, "initial-state_part_in_r²SCAN_eV": -1.78, "final-state_part_in_r²SCAN_eV": -2.47}], "in_r²SCAN": {"bader_charge_without_and_with_the_hole_e": [-0.54, -0.72], "species'_gain_of_bader_electrons_with_the_hole": 0.81, "correction_for_the_hole's_images_already_included_eV": 0.0}}, {"line": "C 1s", "atom": "C4", "which_is": "C in C3H2CoNO4, bonded to O and Co", "atoms_like_it_with_itself": 3, "bond_lengths_ang": {"O": [1.14], "Co": [1.78]}, "height_over_the_clean_face's_outermost_heavy_atom_ang": 3.6, "binding_energy_eV": {"r²SCAN": 286.47, "RPBE": 286.25, "PBEsol": 286.46}, "shifts": [{"from": "free Co(CO)3(NO)'s C bonded to O and Co", "eV": {"r²SCAN": -2.4, "RPBE": -2.43, "PBEsol": -2.36}, "initial-state_part_in_r²SCAN_eV": 0.34, "final-state_part_in_r²SCAN_eV": -2.74}], "in_r²SCAN": {"bader_charge_without_and_with_the_hole_e": [1.0, 0.34], "species'_gain_of_bader_electrons_with_the_hole": 0.89, "range_of_the_like_atoms'_initial-state_shifts_from_this_one_eV": [-0.05, 0.29], "correction_for_the_hole's_images_already_included_eV": -0.01}}, {"line": "O 1s", "atom": "O5", "which_is": "O in C3H2CoNO4, bonded to C", "atoms_like_it_with_itself": 3, "bond_lengths_ang": {"C": [1.14]}, "height_over_the_clean_face's_outermost_heavy_atom_ang": 4.1, "doubt": "The hole draws much of an electron from the slab, although it lies over 4 Å above the surface. That state may be weak in a spectrum, whose main line would then lie higher.", "binding_energy_eV": {"r²SCAN": 533.15, "RPBE": 533.04, "PBEsol": 533.12}, "shifts": [{"from": "free Co(CO)3(NO)'s O bonded to C", "eV": {"r²SCAN": -1.93, "RPBE": -1.98, "PBEsol": -1.94}, "initial-state_part_in_r²SCAN_eV": 0.4, "final-state_part_in_r²SCAN_eV": -2.33}], "in_r²SCAN": {"bader_charge_without_and_with_the_hole_e": [-1.14, -0.72], "species'_gain_of_bader_electrons_with_the_hole": 0.8, "range_of_the_like_atoms'_initial-state_shifts_from_this_one_eV": [-0.1, 0.13], "correction_for_the_hole's_images_already_included_eV": -0.04}}, {"line": "Ru 3d5/2", "atom": "Ru6", "which_is": "surface Ru bonded to H and 9 Ru, and to N of the species", "atoms_like_it_with_itself": 1, "bond_lengths_ang": {"H": [1.93], "Ru": "2.59 to 2.74", "species N": [2.08]}, "height_over_the_clean_face's_outermost_heavy_atom_ang": 0.0, "binding_energy_eV": {"r²SCAN": 279.99, "RPBE": 280.0, "PBEsol": 280.0}, "shifts": [{"from": "the substrate's own line", "eV": {"r²SCAN": 0.0, "RPBE": 0.01, "PBEsol": 0.0}, "initial-state_part_in_r²SCAN_eV": 0.0, "final-state_part_in_r²SCAN_eV": 0.0}], "in_r²SCAN": {"bader_charge_without_and_with_the_hole_e": [0.28, -0.04], "correction_for_the_hole's_images_already_included_eV": 0.0}}, {"line": "Ru 3d5/2", "atom": "Ru7", "which_is": "surface Ru bonded to 2 H and 9 Ru, and to O of the species", "atoms_like_it_with_itself": 2, "bond_lengths_ang": {"H": [1.88, 1.9], "Ru": "2.57 to 2.77", "species O": [2.21]}, "height_over_the_clean_face's_outermost_heavy_atom_ang": 0.0, "binding_energy_eV": {"r²SCAN": 279.95, "RPBE": 279.95, "PBEsol": 279.94}, "shifts": [{"from": "the substrate's own line", "eV": {"r²SCAN": -0.04, "RPBE": -0.04, "PBEsol": -0.05}, "initial-state_part_in_r²SCAN_eV": 0.01, "final-state_part_in_r²SCAN_eV": -0.05}], "in_r²SCAN": {"bader_charge_without_and_with_the_hole_e": [0.28, -0.04], "correction_for_the_hole's_images_already_included_eV": 0.0}}, {"line": "Ru 3d5/2", "atom": "Ru8", "which_is": "surface Ru bonded to 3 H and 9 Ru, and to Co of the species", "atoms_like_it_with_itself": 1, "bond_lengths_ang": {"H": [1.81, 1.84, 1.84], "Ru": "2.64 to 2.74", "species Co": [2.98]}, "height_over_the_clean_face's_outermost_heavy_atom_ang": 0.0, "binding_energy_eV": {"r²SCAN": 279.72, "RPBE": 279.74, "PBEsol": 279.72}, "shifts": [{"from": "the substrate's own line", "eV": {"r²SCAN": -0.28, "RPBE": -0.26, "PBEsol": -0.27}, "initial-state_part_in_r²SCAN_eV": -0.25, "final-state_part_in_r²SCAN_eV": -0.03}], "in_r²SCAN": {"bader_charge_without_and_with_the_hole_e": [0.15, -0.17], "correction_for_the_hole's_images_already_included_eV": 0.0}}], "agreement_of_the_functionals": {"shifts_whose_sign_they_agree_on": 6, "shifts_whose_sign_they_disagree_on": 0, "other_shifts_within_0.1_eV_of_zero_in_one_or_more": 2, "their_mean_span": "0.08 eV, or 4% of the shifts' mean size"}, "clean_face's_top_atoms'_binding_energies_in_r²SCAN_eV": ["Ru bonded to 3 H and 9 Ru, 0.0 Å deep: 279.77", "Ru bonded to 12 Ru, 2.1 Å deep: 280.10"], "structure": {"about": "In Å, with z along the outward normal. The atoms with lines are numbered, and the rest of the species and the slab's nearest atoms follow.", "cell_ang": [[10.788, 0.0, 0.0], [-5.394, 9.343, 0.0], [0.0, 0.0, 21.0]], "atoms": ["Co1 0.00 0.00 0.00", "O2 1.43 2.30 -1.00", "N3 1.49 0.91 -0.80", "C4 1.10 -1.16 0.80", "O5 1.76 -1.87 1.39", "Ru6 1.50 0.28 -2.78", "Ru7 2.78 2.61 -2.73", "Ru8 -1.19 0.25 -2.72", "H -0.21 -0.72 -1.55", "H 2.38 0.77 -0.31", "C -0.61 1.51 0.72", "O -0.99 2.45 1.23", "C -1.44 -0.89 0.51", "O -2.35 -1.46 0.89", "H -1.22 1.84 -1.79", "H -2.59 -0.49 -1.79", "Ru 0.13 -2.08 -2.75", "H 4.17 1.81 -1.75", "H 2.86 4.23 -1.74", "H 2.92 -0.60 -1.82", "Ru 0.21 2.59 -2.74", "H 4.18 6.46 -1.73", "H 0.12 4.23 -1.77", "Ru 2.84 1.04 -4.86", "Ru 0.13 1.04 -4.88", "Ru 1.49 -1.31 -4.88", "Ru 1.49 3.38 -4.88", "Ru -1.20 -1.29 -4.87", "Ru 4.18 3.38 -4.85", "Ru -2.55 1.05 -4.86", "Ru 1.50 4.97 -2.78", "Ru -2.56 -2.09 -2.78", "Ru 4.22 0.26 -2.78", "Ru 4.18 4.94 -2.76", "Ru -3.92 0.27 -2.77", "Ru 2.85 -2.10 -2.78", "Ru -2.57 2.61 -2.76", "H 1.51 -2.85 -1.73"]}, "run_times": ["the ground state of a slab in VASP, in PBEsol and then RPBE and then r²SCAN (89 atoms): 2,019 s on 16 vCPUs (AMD EPYC).", "a core hole of a slab in VASP, in PBEsol and then RPBE and then r²SCAN, 8 runs (89 atoms): 1,296 to 2,650 s each on 16 vCPUs (AMD EPYC, Intel Xeon)."]}